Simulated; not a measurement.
{"formula": "CoPd12Au3", "space_group": "P4/mmm", "property": "band gap", "method": {"name": "HSE06, without phonons or spin–orbit coupling", "program": "dft", "known_error": "In our tests HSE06 closed several narrow gaps, of up to 0.3 eV, and an optical one of 0.75 eV. A zero can also be false where the real crystal has a lower symmetry."}, "notes": ["The remaining notes are on the crystal's structure and ground state.", "r²SCAN puts the magnetic metals Cr, Fe and Co too low in energy beside many of their compounds, so one that has been made can seem unstable, most of all where that element is among its competing phases.", "r²SCAN can give a metal moments that are too large, or that the real one lacks, and can choose the wrong order."], "caution": "The crystal's structure or ground state is in some doubt; see the notes after the results.", "structure": {"cell": {"a": 3.931, "c": 15.779}, "sites": [["Co", "1a", 0, 0, 0], ["Pd", "1c", 0.5, 0.5, 0], ["Pd", "1d", 0.5, 0.5, 0.5], ["Pd", "2h", 0.5, 0.5, 0.2451], ["Pd", "4i", 0, 0.5, 0.1173], ["Pd", "4i", 0, 0.5, 0.3729], ["Au", "1b", 0, 0, 0.5], ["Au", "2g", 0, 0, 0.2457]], "relaxed_in": "r²SCAN", "starting_structure": "a calculated one from the Alexandria database"}, "values": {"band_gap_eV": 0.0}, "ground_state": {"method": "r²SCAN", "program": "dft", "energy_above_hull_meV_per_atom": 9, "band_gap_eV": 0.0, "band_gap_with_spin_orbit_eV": 0.0, "magnetic_order": "ferromagnetic", "kind_of_order_is_decided_in_this_method": false}, "notes_on_the_results": {"notes": ["Neither spin has a gap at the Fermi level in HSE06.", "The remaining notes are on the crystal's structure and ground state.", "The magnetic order is undecided, since the states that were compared may fill their orbitals differently."]}, "run_times": {"this_property": ["HSE06 single point with band energies (16 atoms, 98 k-points, bands at 11 k-points, spin-polarised): 89 s on 32 vCPUs (Intel Xeon).", "HSE06 single point (16 atoms, 98 k-points, spin-polarised): 4.8 min on 16 vCPUs (AMD EPYC).", "Together these used 2.1 vCPU-hours."]}}